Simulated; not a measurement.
{"formula": "Tl2SiF6", "space_group": "Fm-3m", "property": "electric field gradients and quadrupole couplings", "method": {"name": "r²SCAN", "program": "dft", "known_error": "In our tests on 74 crystals, 83 quadrupole couplings of various elements lay typically 10% from the measured ones, and within 25% four times in five, though small ones can be far off."}, "notes": ["The gradients are for atoms at rest. Vzz is the tensor's principal value of largest size.", "Spin–orbit coupling is left out, which can move the gradients at and beside Tl. In our tests it moved some heavy elements' by next to nothing, and Bi's in Bi₂Se₃ by over half.", "The remaining notes are on the crystal's structure and ground state.", "Without spin–orbit coupling, the gap in r²SCAN of a halide of Tl or Pb is typically about 10% too narrow.", "With spin–orbit coupling a gap in r²SCAN is usually too narrow, so it needn't be nearer the real one than the gap without."], "values": {"sites": {"Tl": {"Vzz_1e21_V_per_m2": 0.0}, "Si": {"Vzz_1e21_V_per_m2": 0.0}, "F": {"Vzz_1e21_V_per_m2": 10.5, "asymmetry": 0.0, "Vzz_axis": "along ⟨100⟩ (towards a neighbouring Si)"}}}, "structure": {"cell": {"a": 8.442}, "sites": [["Tl", "8c", 0.25, 0.25, 0.25], ["Si", "4a", 0, 0, 0], ["F", "24e", 0.2013, 0, 0]], "relaxed_in": "r²SCAN", "starting_structure": "a calculated one from the Materials Project"}, "ground_state": {"method": "r²SCAN", "program": "dft", "energy_above_hull_meV_per_atom": 0, "magnetic_order": "none"}, "notes_on_the_results": {"notes": ["Among the atoms of F, Vzz lies along 3 different directions.", "By Löwdin's projections, F's p orbital along the axis of Vzz holds 1.79 electrons, and the two across it 1.92 each on average. These counts move charge from anions to cations, so they compare only between sites with like neighbours, and to about 0.03 electron. In our tests an imbalance of under 0.2 electron followed the gradient poorly."]}, "run_times": {"this_property": ["r²SCAN single point with electric field gradients (9 atoms, 7×7×7 k-mesh): 4 s on 4 vCPUs (AMD EPYC).", "r²SCAN single point (9 atoms, 7×7×7 k-mesh): 4 s on 4 vCPUs (AMD EPYC).", "Together these used 32 vCPU-seconds."]}}